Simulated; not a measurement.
{"formula": "Sr2MgAu4Al3", "space_group": "P-4m2", "property": "surface energy and work function", "of": {"face": "(1 1 2)", "termination": "Al, with Au at 0.08 Å beneath it as cut"}, "method": {"name": "r²SCAN on a slab", "program": "dft", "known_error": "In our r²SCAN tests, work functions were 0.2 eV too low on average and up to 0.7 (37 faces of 16 crystals), and five elements' mean surface energies within 21% of measurement; compounds' are untested."}, "notes": ["The surface stress is rough: in our test on one face of a metal, it went from 0.8 to 1.9 N/m with the mesh and the thickness.", "The cut breaks 10.1 Sr–Au (3.42 to 3.47 Å), 7.5 Au–Al (2.61 to 2.69 Å), 7.5 Sr–Al (3.47 to 3.54 Å), 2.5 Mg–Al (3.23 Å), 2.5 Mg–Au (2.69 Å) and 2.5 Sr–Mg (3.54 Å) bonds per nm², for the two new faces together.", "The slab is bare and stoichiometric. A learned potential (PET-OMat) chose its cut and starting positions, from which r²SCAN relaxed it. A reconstruction may have been missed, and no other thickness was tried.", "The values leave out spin–orbit coupling."], "structure": {"cell": {"a": 4.567, "c": 10.482}, "sites": [["Sr", "2g", 0, 0.5, 0.2577], ["Mg", "1a", 0, 0, 0], ["Au", "1c", 0.5, 0.5, 0.5], ["Au", "1d", 0, 0, 0.5], ["Au", "2g", 0, 0.5, 0.8645], ["Al", "1b", 0.5, 0.5, 0], ["Al", "2g", 0, 0.5, 0.6205]], "relaxed_in": "r²SCAN", "starting_structure": "a calculated one from the Alexandria database", "slab": {"atoms": 40, "thickness_A": 11.0, "surface_cell": {"a": 6.46, "b": 12.31, "gamma": 90.0}}}, "values": {"surface_energy_J_per_m2": 0.83, "work_function_eV": 3.53, "tensile_surface_stress_averaged_over_directions_N_per_m": 0.6, "outer_atoms_move_out_from_slab_middle_A": {"Al": -0.13}}, "ground_state": {"method": "r²SCAN", "program": "dft", "energy_above_hull_meV_per_atom": 12, "magnetic_order": "none"}, "run_times": {"this_property": ["The learned potential PET-OMat, first guess at the structure, which DFT may not use (10 atoms): 8 s on 4 vCPUs (Intel Xeon).", "The learned potential PET-OMat, screening and relaxations of candidate slabs, 3 runs (at most 112 atoms): from 44 s (1 face) to 4.1 min (13 faces) on 16 vCPUs (AMD EPYC), summing to 5.6 min.", "r²SCAN relaxation in a fixed cell, 4 runs (cell with vacuum): from 17 s (10 atoms, 64 k-points, 4 steps) to 76 s (40 atoms, 18 k-points, 5 steps) on 16 vCPUs (AMD EPYC), summing to 2.7 min.", "r²SCAN single point, 5 runs: from 13 s (10 atoms, 1,008 k-points) to 87 s (40 atoms, 45 k-points, cell with vacuum) on 16 vCPUs, summing to 4.0 min.", "r²SCAN single point, 2 runs (10 atoms, 144 k-points, cell with vacuum): 60 to 62 s each on 4 vCPUs (Intel Xeon).", "Together these used 3.4 vCPU-hours.", "These runs were for 4 cuts of its faces together."]}}